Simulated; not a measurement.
{"material": "amorphous SiO₂/largely crystalline HfO₂ with an oxide layer of Ge", "family": "dipole layers between amorphous silica and largely crystalline hafnia", "design": {"dopant": "Ge", "codopant": null, "share": 50}, "added_cations_1e14_per_cm2": {"Ge": 7.26}, "method": "Learned potentials made this structure. NEP89 quenched the two films, and PET-MAD relaxed them, and then, with every mass set to 25 u, melted the middle of the stack at 5000 K, held it at 3200 K for 4.5 ps, cooled it to 1400 K in 9 ps and then to 100 K, and relaxed it. r²SCAN at 500 eV (PAW, Γ point, dipole correction) then relaxed it for up to 12 steps, towards 0.12 eV/Å. Atoms tagged 0 stayed where the potentials put them, and those tagged 2 moved as one body. The undoped stacks' and crystalline oxides' values were calculated beforehand in the DFT code, with the same PAW files. A threshold shift is the vacuum step of a blank, which is the same stack with a layer of HfO₂, less this stack's.", "check_against_measurements": "This method missed its check: for six elements, differences between mean shifts were 0.32 V off, where 0.25 was allowed and predicting no change gives 0.44. That supports a large change's direction, and not its size. The other quantities are unchecked. No measured shift was compared for Ge.", "limits": "There is no silicon channel, gate metal or fixed charge, and the layer was put at the interface by hand. The potentials have no explicit long-range electrostatics. PET-MAD's energies favour large dipoles more than r²SCAN's do, so it probably exaggerates differences between layers. The slab's free faces can set its gap. The melt's height is fixed by an assumed volume for each oxide, which the added thickness mostly repeats.", "note": "This is one small glass. Its step scatters from glass to glass by 0.6 to 1.2 V, depending on the layer, so only the mean of many is a prediction. A state's shares are as the DFT code divides it among the atoms, and another division would give other shares.", "zero_of_the_shifts": "The blank only adds HfO₂ to HfO₂, which should shift nothing, yet its vacuum step lies 0.26 ± 0.05 V from that of the stack with no layer, for an unknown cause. So the zero of these shifts is unsure by about that much, and those from the blank were mostly more negative than the measured ones.", "threshold_shift_of_all_cells_V": {"mean": 0.011, "standard_error": 0.078, "cells": 122, "mean_from_the_stack_with_no_layer": 0.277}, "r2SCAN": {"vacuum_step_hafnia_less_silica_eV": 0.461, "slab_gap_eV": 3.039, "highest_filled_state_shares": {"Si": 0.0, "O": 0.94, "Hf": 0.05, "Ge": 0.0}, "lowest_empty_state_shares": {"Si": 0.16, "O": 0.61, "Hf": 0.01, "Ge": 0.22}, "threshold_shift_V": -2.302, "largest_force_left_eV_per_angstrom": 0.077, "dopants": {"Ge": {"effective_coordination_number": 4.17, "oxygen_bond_angstrom": 1.778, "share_of_its_oxygens_on_Si": 0.43, "share_of_its_oxygens_on_Hf": 0.43}}, "Si_O_Si_bridges": 41, "oxygens_on_one_Si": 13, "O_O_bonds": 0}, "structure_from_the_learned_potentials": {"cell_angstrom": [10.5, 10.5, 29.0], "elements": "Si O O O O Si Si O O O Si O Si O O Si Si O Si Si O O O O O O O Si O O Si O O O O O O O Si O Si Si O O Si O Si O O O O Si O O O O Si O O O Si O O Si O O Si O O Si Si Si O O O O Hf O O Hf Hf O O O O O Hf O O O O O Hf O O O Hf O O O O O O Hf O O Hf Hf Hf O O O O O Hf O O Hf Hf Hf O O Hf O O Hf O O O O Hf Hf O O Hf O Hf O Hf Hf O Hf Hf O O Ge Ge Ge O O O O O O Ge O Ge O Ge O O O Ge O O Ge O O", "tags": "111110100100100011010101010011010011110010011010100100100001111001011011112111211211121112121122212211112122121221111112222221212122112222122222111111111111111111111111", "positions_angstrom": [[8.353, 1.445, 14.38], [6.5, 6.584, 11.268], [4.116, 6.367, 9.209], [9.62, 9.758, 11.497], [8.271, 8.018, 12.732], [1.683, 9.349, 5.809], [9.124, 6.896, 9.489], [3.358, 4.165, 8.405], [4.925, 0.256, 5.567], [8.242, 8.177, 9.947], [9.61, 0.079, 5.994], [5.833, 0.377, 8.034], [3.872, 2.631, 11.279], [0.012, 7.313, 8.686], [5.95, 8.423, 5.238], [5.747, 9.278, 8.304], [8.495, 1.654, 9.763], [4.048, 4.248, 11.318], [7.364, 8.308, 6.082], [6.628, 1.3, 11.949], [2.105, 6.207, 7.653], [7.86, 5.336, 13.156], [8.967, 1.576, 5.816], [9.044, 0.004, 13.931], [4.511, 8.769, 7.358], [5.473, 8.744, 9.825], [7.072, 8.589, 7.665], [4.584, 9.181, 5.764], [8.217, 0.09, 9.491], [2.72, 2.382, 12.36], [1.116, 0.447, 8.114], [5.12, 1.727, 11.734], [8.209, 4.13, 6.506], [3.106, 8.949, 5.086], [9.078, 0.074, 18.347], [2.037, 5.265, 12.934], [7.497, 2.201, 10.901], [6.989, 10.199, 11.686], [8.014, 2.541, 6.738], [8.266, 6.064, 8.406], [9.405, 9.144, 13.135], [0.682, 6.831, 7.281], [0.907, 7.991, 6.203], [1.062, 0.516, 12.363], [8.091, 9.559, 10.682], [1.533, 2.036, 8.1], [0.318, 0.425, 10.966], [8.243, 2.182, 8.31], [9.141, 6.155, 10.954], [2.145, 10.183, 7.121], [6.48, 2.259, 6.33], [2.173, 1.237, 13.346], [10.131, 0.107, 7.551], [10.202, 5.732, 6.625], [7.014, 1.578, 13.473], [7.892, 6.78, 5.912], [8.597, 5.654, 6.856], [3.987, 2.076, 7.14], [8.492, 9.428, 5.674], [4.226, 9.3, 16.436], [2.575, 5.352, 14.48], [1.909, 5.437, 10.376], [9.984, 1.718, 10.448], [5.31, 1.259, 6.771], [0.48, 10.253, 5.115], [3.481, 2.045, 9.816], [3.064, 2.584, 8.338], [1.138, 10.398, 9.679], [3.81, 6.872, 11.757], [2.675, 5.5, 8.972], [2.976, 5.458, 11.662], [7.932, 6.511, 12.041], [3.59, 0.08, 20.277], [5.197, 5.478, 18.019], [2.031, 9.253, 22.1], [3.999, 3.825, 16.58], [7.309, 9.445, 18.571], [5.542, 8.058, 18.143], [9.03, 9.253, 22.098], [3.776, 9.363, 18.621], [2.028, 6.826, 19.804], [3.781, 8.927, 23.913], [3.841, 7.87, 20.007], [1.955, 5.35, 18.388], [0.346, 0.081, 20.222], [2.027, 1.28, 21.898], [0.247, 4.147, 18.544], [2.234, 6.871, 14.99], [3.82, 5.368, 20.248], [5.53, 4.002, 22.098], [7.45, 2.642, 20.103], [9.031, 4.005, 22.102], [5.599, 6.661, 19.759], [7.23, 4.023, 15.692], [3.78, 1.234, 23.853], [0.279, 6.486, 23.863], [3.782, 10.366, 22.382], [3.557, 1.38, 16.277], [7.281, 6.485, 23.858], [2.031, 4.005, 22.097], [2.041, 8.143, 18.258], [7.221, 7.973, 20.031], [7.367, 0.164, 20.269], [5.776, 1.658, 19.758], [0.283, 3.675, 23.912], [7.268, 5.473, 20.225], [5.53, 7.781, 23.488], [0.279, 10.368, 22.383], [5.444, 5.234, 15.97], [7.279, 3.675, 23.914], [0.331, 2.65, 19.891], [0.28, 8.929, 23.912], [9.028, 1.281, 21.902], [3.848, 2.578, 19.634], [3.641, 4.22, 18.517], [1.607, 9.648, 15.638], [1.984, 0.084, 18.251], [9.04, 1.536, 19.809], [8.898, 6.695, 19.835], [9.03, 7.781, 23.489], [9.032, 6.532, 21.904], [3.782, 6.485, 23.86], [5.53, 2.53, 23.488], [5.528, 1.28, 21.902], [0.28, 1.235, 23.855], [2.051, 1.405, 19.727], [7.278, 8.926, 23.913], [0.173, 5.322, 20.243], [5.528, 6.528, 21.905], [6.149, 2.628, 17.869], [9.03, 2.53, 23.488], [2.029, 7.782, 23.492], [9.597, 5.592, 15.354], [9.388, 5.62, 18.045], [0.281, 5.12, 22.389], [5.531, 9.252, 22.096], [3.781, 5.119, 22.387], [7.281, 1.234, 23.859], [0.284, 9.287, 18.54], [7.281, 5.117, 22.387], [2.029, 6.532, 21.908], [2.03, 2.53, 23.484], [7.282, 10.368, 22.385], [3.78, 3.676, 23.912], [9.108, 2.915, 17.93], [7.611, 2.722, 17.014], [2.499, 2.804, 16.038], [5.857, 8.228, 16.351], [5.526, 0.057, 18.569], [3.319, 0.136, 13.752], [0.217, 8.375, 13.581], [9.169, 2.868, 14.092], [7.256, 6.665, 16.348], [5.063, 7.084, 15.351], [1.044, 8.09, 15.124], [8.865, 8.017, 18.18], [8.979, 6.75, 16.708], [7.094, 9.399, 16.468], [3.213, 10.363, 15.509], [1.748, 4.311, 15.408], [4.148, 5.009, 14.413], [1.828, 2.89, 17.768], [8.576, 4.483, 14.522], [0.21, 7.881, 19.982], [7.993, 1.397, 15.933], [5.011, 7.141, 10.488], [10.313, 7.93, 16.347], [1.575, 1.867, 14.694]]}, "structure_after_r2SCAN": {"cell_angstrom": [10.5, 10.5, 29.0], "elements": "Si O O O O Si Si O O O Si O Si O O Si Si O Si Si O O O O O O O Si O O Si O O O O O O O Si O Si Si O O Si O Si O O O O Si O O O O Si O O O Si O O Si O O Si O O Si Si Si O O O O Hf O O Hf Hf O O O O O Hf O O O O O Hf O O O Hf O O O O O O Hf O O Hf Hf Hf O O O O O Hf O O Hf Hf Hf O O Hf O O Hf O O O O Hf Hf O O Hf O Hf O Hf Hf O Hf Hf O O Ge Ge Ge O O O O O O Ge O Ge O Ge O O O Ge O O Ge O O", "tags": "111110100100100011010101010011010011110010011010100100100001111001011011112111211211121112121122212211112122121221111112222221212122112222122222111111111111111111111111", "positions_angstrom": [[8.356, 1.329, 14.363], [6.502, 6.526, 11.252], [4.127, 6.351, 9.199], [9.615, 9.689, 11.471], [8.283, 7.927, 12.716], [1.683, 9.349, 5.809], [9.13, 6.873, 9.498], [3.358, 4.165, 8.405], [4.925, 0.256, 5.567], [8.229, 8.136, 9.936], [9.61, 0.079, 5.994], [5.833, 0.377, 8.034], [3.856, 2.576, 11.284], [0.012, 7.313, 8.686], [5.95, 8.423, 5.238], [5.747, 9.278, 8.304], [8.485, 1.609, 9.758], [4.013, 4.193, 11.304], [7.364, 8.308, 6.082], [6.613, 1.227, 11.951], [2.105, 6.207, 7.653], [7.86, 5.218, 13.119], [8.967, 1.576, 5.816], [9.048, -0.103, 13.893], [4.511, 8.769, 7.358], [5.474, 8.716, 9.813], [7.072, 8.589, 7.665], [4.584, 9.181, 5.764], [8.21, 0.047, 9.47], [2.714, 2.278, 12.353], [1.116, 0.447, 8.114], [5.121, 1.689, 11.708], [8.209, 4.13, 6.506], [3.106, 8.949, 5.086], [9.135, -0.118, 18.324], [2.014, 5.184, 12.916], [7.49, 2.132, 10.905], [6.964, 10.132, 11.652], [8.014, 2.541, 6.738], [8.266, 6.064, 8.406], [9.425, 9.039, 13.12], [0.682, 6.831, 7.281], [0.907, 7.991, 6.203], [1.054, 0.427, 12.341], [8.086, 9.516, 10.67], [1.533, 2.036, 8.1], [0.31, 0.362, 10.955], [8.243, 2.182, 8.31], [9.142, 6.097, 10.935], [2.145, 10.183, 7.121], [6.48, 2.259, 6.33], [2.174, 1.121, 13.34], [10.131, 0.107, 7.551], [10.202, 5.732, 6.625], [6.994, 1.457, 13.48], [7.892, 6.78, 5.912], [8.597, 5.654, 6.856], [3.987, 2.076, 7.14], [8.492, 9.428, 5.674], [4.264, 9.154, 16.395], [2.581, 5.223, 14.462], [1.907, 5.44, 10.367], [9.98, 1.656, 10.429], [5.31, 1.259, 6.771], [0.48, 10.253, 5.115], [3.481, 2.019, 9.799], [3.064, 2.584, 8.338], [1.14, 10.362, 9.657], [3.805, 6.831, 11.75], [2.675, 5.5, 8.972], [2.966, 5.416, 11.668], [7.932, 6.42, 12.04], [3.654, -0.122, 20.248], [5.243, 5.296, 17.974], [2.09, 9.041, 22.077], [4.027, 3.676, 16.521], [7.36, 9.252, 18.53], [5.582, 7.864, 18.1], [9.089, 9.041, 22.076], [3.824, 9.164, 18.596], [2.079, 6.628, 19.784], [3.84, 8.715, 23.89], [3.896, 7.665, 19.974], [2.025, 5.151, 18.377], [0.406, -0.123, 20.2], [2.086, 1.069, 21.876], [0.304, 3.957, 18.519], [2.258, 6.75, 14.954], [3.892, 5.154, 20.218], [5.589, 3.79, 22.076], [7.484, 2.43, 20.082], [9.09, 3.793, 22.079], [5.653, 6.458, 19.732], [7.251, 3.861, 15.657], [3.839, 1.022, 23.83], [0.338, 6.274, 23.841], [3.841, 10.154, 22.359], [3.591, 1.243, 16.206], [7.34, 6.273, 23.835], [2.091, 3.793, 22.074], [2.081, 7.944, 18.236], [7.266, 7.772, 19.986], [7.421, -0.041, 20.235], [5.813, 1.441, 19.754], [0.342, 3.463, 23.889], [7.325, 5.27, 20.188], [5.589, 7.569, 23.466], [0.338, 10.156, 22.36], [5.463, 5.076, 15.927], [7.338, 3.464, 23.891], [0.386, 2.442, 19.852], [0.339, 8.717, 23.889], [9.087, 1.07, 21.879], [3.888, 2.376, 19.603], [3.71, 4.023, 18.49], [1.629, 9.504, 15.618], [2.043, -0.1, 18.225], [9.084, 1.344, 19.797], [8.948, 6.489, 19.81], [9.089, 7.57, 23.467], [9.091, 6.321, 21.882], [3.841, 6.273, 23.838], [5.589, 2.318, 23.465], [5.587, 1.068, 21.88], [0.339, 1.023, 23.832], [2.103, 1.202, 19.72], [7.338, 8.714, 23.89], [0.222, 5.119, 20.21], [5.587, 6.316, 21.882], [6.164, 2.44, 17.85], [9.09, 2.318, 23.465], [2.088, 7.57, 23.47], [9.623, 5.442, 15.293], [9.456, 5.431, 17.99], [0.34, 4.908, 22.367], [5.59, 9.04, 22.074], [3.84, 4.907, 22.365], [7.34, 1.022, 23.837], [0.337, 9.104, 18.538], [7.34, 4.905, 22.364], [2.088, 6.321, 21.885], [2.09, 2.318, 23.462], [7.341, 10.156, 22.363], [3.839, 3.464, 23.89], [9.139, 2.745, 17.913], [7.636, 2.577, 17.019], [2.526, 2.669, 16.01], [5.888, 8.064, 16.32], [5.576, -0.14, 18.54], [3.305, 0.002, 13.716], [0.257, 8.285, 13.522], [9.16, 2.737, 14.004], [7.292, 6.49, 16.29], [5.07, 6.924, 15.333], [1.06, 7.958, 15.087], [8.906, 7.81, 18.144], [9.01, 6.576, 16.677], [7.133, 9.228, 16.416], [3.238, 10.216, 15.486], [1.763, 4.184, 15.389], [4.15, 4.873, 14.349], [1.867, 2.71, 17.72], [8.585, 4.342, 14.489], [0.253, 7.683, 19.952], [8.039, 1.273, 15.915], [5.015, 7.108, 10.494], [10.304, 7.784, 16.266], [1.565, 1.747, 14.676]]}, "run_times": ["melt and quench of 2 cells with the learned potential PET-MAD, 64 runs (168 atoms): 2,081 to 5,471 s each on 4 vCPUs (AMD EPYC, Intel Xeon).", "r²SCAN relaxation, 127 runs (168 atoms): 105 to 749 s each on 16 vCPUs (AMD EPYC, Intel Xeon).", "HSE06 single point, 4 runs (168 atoms): 431 to 1,491 s each on 16 vCPUs (AMD EPYC, Intel Xeon)."]}